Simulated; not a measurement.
{"formula": "YIrGa5", "space_group": "P4/mmm", "property": "electric field gradients and quadrupole couplings", "method": {"name": "r²SCAN", "program": "dft", "known_error": "These runs use's own PAW data, which differ from the ground state's."}, "notes": ["The gradients are for atoms at rest. Vzz is the tensor's principal value of largest size. A coupling is the size of eQVzz/h, for the isotope's tabulated quadrupole moment Q (Stone, IAEA, INDC(NDS)-0833, 2021). A site's number counts its element's sites in the structure's order.", "Spin–orbit coupling is left out, which can move the gradients at and beside Ir. In our tests it moved some heavy elements' by next to nothing, and Bi's in Bi₂Se₃ by over half."], "caution": "Some of these results are doubtful; see the notes after them.", "values": {"sites": {"Y": {"Vzz_1e21_V_per_m2": -1.43, "asymmetry": 0.0}, "Ir": {"Vzz_1e21_V_per_m2": 4.92, "asymmetry": 0.0, "Vzz_axis": "along c", "isotope": "191Ir", "quadrupole_coupling_size_MHz": 97.2, "highest_NQR_line_MHz": 48.6}, "Ga1": {"Vzz_1e21_V_per_m2": 3.4, "asymmetry": 0.0, "isotope": "69Ga", "quadrupole_coupling_size_MHz": 14.0, "highest_NQR_line_MHz": 7.02}, "Ga2": {"Vzz_1e21_V_per_m2": 14.6, "asymmetry": 0.5, "isotope": "69Ga", "quadrupole_coupling_size_MHz": 60.2, "highest_NQR_line_MHz": 31.3}}}, "structure": {"cell": {"a": 4.313, "c": 6.814}, "sites": [["Y", "1a", 0, 0, 0], ["Ir", "1b", 0, 0, 0.5], ["Ga", "1c", 0.5, 0.5, 0], ["Ga", "4i", 0, 0.5, 0.3037]], "relaxed_in": "r²SCAN", "starting_structure": "a calculated one from the Open Quantum Materials Database"}, "ground_state": {"method": "r²SCAN", "program": "dft", "energy_above_hull_meV_per_atom": 16, "magnetic_order": "none"}, "notes_on_the_results": {"notes": ["At Ir, a coarser mesh of k-points changes the gradient by 11%.", "By Löwdin's projections in the DFT code, Ir's d orbitals hold 8.11 electrons, and dxy + dx²−y² − (dxz + dyz)/2 − dz² is −0.04, with z along the axis of Vzz. These counts move charge from anions to cations, so they compare only between sites with like neighbours, and to about 0.03 electron. A positive imbalance makes Vzz more positive, but uneven p orbitals, which aren't counted, often outweigh it.", "The gradient at Ir is less sure than the known error says.", "At Y, Ga1 and Ga2, a coarser mesh of k-points may change the gradient by up to a quarter, or by 0.04 × 10²¹ V/m² where it is small."]}, "run_times": {"this_property": ["r²SCAN single point with electric field gradients (7 atoms, 3,072 k-points): 42 s on 4 vCPUs (Intel Xeon).", "r²SCAN single point with electric field gradients on a coarser k-mesh as a check (7 atoms, 1,452 k-points): 1.8 min on 4 vCPUs (Intel Xeon).", "r²SCAN single point (7 atoms, 640 k-points): 13 s on 4 vCPUs (AMD EPYC).", "Together these used 11 vCPU-minutes."]}}